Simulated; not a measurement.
{"formula": "BaCdAsF", "space_group": "P4/nmm", "property": "Bader charges", "method": {"name": "r²SCAN, with Bader's analysis of the density", "program": "our DFT code", "known_error": "In our tests on over 100 crystals, our DFT code's and VASP's mean charges of an element differed by 0.01 e in the median, and by about 0.3 e at most, in perchlorates, where our DFT code's match a calculation with all the electrons."}, "notes": ["A Bader charge is not an oxidation state: in a salt it's usually smaller, and in an alloy it also counts how the atoms share the space.", "Our own script averages the atoms' charges, and gives any maximum of the density on a bond between two like atoms of a non-metal or metalloid to those atoms.", "The remaining notes are on the crystal's structure and ground state.", "The gap in r²SCAN is typically 20 to 30% too narrow, by our tests."], "structure": {"origin_choice": 2, "cell": {"a": 4.426, "c": 9.58}, "sites": [["Ba", "2c", 0.25, 0.25, 0.3467], ["Cd", "2a", 0.75, 0.25, 0], ["As", "2c", 0.25, 0.25, 0.8237], ["F", "2b", 0.75, 0.25, 0.5]], "relaxed_in": "r²SCAN", "starting_structure": "a calculated one from the Materials Project"}, "values": {"mean_charges_e": {"Ba": 1.57, "Cd": 0.43, "As": -1.14, "F": -0.86}, "mean_basin_volumes_Å3": {"Ba": 25.5, "Cd": 20.6, "As": 32.5, "F": 15.2}}, "ground_state": {"method": "r²SCAN", "program": "our DFT code", "energy_above_hull_meV_per_atom": 0, "magnetic_order": "none"}, "run_times": {"this_property": ["Our DFT code, r²SCAN single point with Bader charges (8 atoms, 196 k-points): 10 s on 4 vCPUs (AMD EPYC)."]}}